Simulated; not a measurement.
{"material": "amorphous In₆₉Sn₂₁Zn₁₀ oxide", "nominal_atomic_percent": {"In": 27.01, "O": 60.86, "Sn": 8.22, "Zn": 3.91}, "how_its_cells_were_made": "The learned potential PET-MAD-S 1.6 cooled 6 melts of about 99 atoms (starting temperature 3300 to 4000 K) at 73 to 250 K/ps, with its pressure corrected to DFT's, to 45% of their starting temperature, and then to 300 K in a few ps. VASP, in r²SCAN+rVV10 without spin, then relaxed each glass's atoms and volume at 0 K. Springs kept the hot anions from pairing. So fast a quench leaves more disorder than a real glass has, and the composition may really crystallise or unmix.", "cells": 6, "density": {"method": "The volume that VASP's r²SCAN+rVV10 gave after the learned potential's quench.", "known_error": "It was 4% from the measured density (root mean square) in 45 oxide glasses and dense films.", "g_per_cm3": 6.73}, "thermal_conductivity": {"method": "Calculated by the harmonic theory of Allen and Feldman, in r²SCAN+rVV10 without spin, by our plane-wave PAW DFT code. That relaxed each cell's atoms again at its volume, to 0.003 eV/Å, and found its force constants by perturbation theory, at 500 eV and Γ. They were interpolated to 4×4×4 wavevectors, with the long-ranged forces of the Born charges. A mode's diffusivity sums its couplings to the others by the heat flux, and we gave that sum's delta function a Gaussian's standard deviation of 0.97 to 1 meV, which is four spacings of the lower half of the modes. The modes have Bose–Einstein statistics, and the structure is frozen at every temperature. Anharmonicity, the long free paths of sound waves, any electrons' heat and a film's interfaces are left out.", "known_error": "It usually reads low, and it failed its check on films. For about 55 bulk oxide glasses at room temperature, it gave a median 0.8 of the measured value, and 0.65 to 1.1 for eight in ten. About a quarter of those were measured as diffusivities, which we multiplied by our own heat capacities. For 19 oxide and nitride films the median was 0.8 too, but that range was 0.5 to 1.6, and it predicted the changes between one laboratory's films no better than assuming none. In–Zn and In–Ga–Zn oxides read 0.45 to 0.75, and no oxide of Hf or Zr could be checked. Other temperatures are nearly unchecked, and the cold values can be much lower still, as Si₃N₄'s was at 100 K.", "numerical_tests": "In tests on three to fourteen oxide cells each, other k-points, a higher cutoff or HSE06 moved the value at 300 K by under 2%. Twice the atoms moved Al₂O₃'s by 2%, and SiO₂'s by −1 ± 8%. VASP's force constants, with our own sum, agreed within 3% in two cells.", "at_300_k_w_per_m_k": 0.785, "its_standard_error_over_the_cells": 0.02, "by_cell_at_300_k_w_per_m_k": {"1": 0.737, "2": 0.827, "3": 0.826, "4": 0.751, "5": 0.779, "6": 0.787}, "thermal_diffusivity_at_300_k_mm2_per_s": 0.315, "by_temperature_w_per_m_k": {"100 K": 0.444, "150 K": 0.581, "200 K": 0.675, "250 K": 0.74, "300 K": 0.785, "400 K": 0.838, "500 K": 0.867, "600 K": 0.883}}, "minimum_thermal_conductivity": {"method": "Cahill and Pohl's formula, for comparison, with the speeds of sound from Voigt's averages of VASP's r²SCAN+rVV10 elastic constants. For those a learned potential proposed how the ions follow a strain.", "known_error": "For about 75 oxides and nitrides, the value at 300 K was a median 1.0 times the measured one, and 0.7 to 1.6 for eight in ten. Such cells' Young's moduli average about a fifth under the measured ones, so the speeds are probably a tenth low.", "longitudinal_and_transverse_speeds_km_per_s": [4.89, 2.4], "at_300_k_w_per_m_k": 0.88, "at_high_temperature_w_per_m_k": 0.97}, "thermodynamics": {"method": "Our harmonic sums over the same r²SCAN+rVV10 modes of our DFT code, at constant volume.", "known_error": "They weren't checked against measurements. They leave out anharmonicity, expansion, the glass transition and the configurational entropy.", "heat_capacity_j_per_g_k": {"100 K": 0.168, "150 K": 0.242, "200 K": 0.299, "250 K": 0.341, "300 K": 0.37, "400 K": 0.407, "500 K": 0.427, "600 K": 0.439}, "vibrational_entropy_at_300_k_j_per_k_and_mole_of_atoms": 22.2, "zero_point_energy_mev_per_atom": 61.6}, "vibrations": {"method": "Our sums over the same harmonic r²SCAN+rVV10 modes and Allen–Feldman diffusivities of our DFT code, with the cells pooled. A participation ratio is 1 where all atoms share a mode's energy equally.", "known_error": "They weren't checked against measurements. In four cells of various glasses, VASP's wavenumbers agreed within about 5 cm⁻¹ (root mean square). So small a cell describes the lowest band poorly, and overstates a localised mode's participation ratio.", "columns": ["per cent of the modes", "their mean diffusivity in mm²/s", "per cent of the conductivity at 300 K", "their mean participation ratio at Γ", "per cent of the infrared intensity at Γ, by the Born charges of every cell"], "by_wavenumber_per_cm": {"0 to 50": [2.4, 0.751, 7.2, 0.19, 0.4], "50 to 100": [9.5, 0.467, 17.7, 0.27, 1.5], "100 to 150": [12.0, 0.408, 19.2, 0.32, 2.7], "150 to 200": [9.8, 0.367, 13.6, 0.36, 4.4], "200 to 250": [8.7, 0.263, 8.4, 0.36, 5.8], "250 to 300": [7.1, 0.195, 4.8, 0.32, 8.4], "300 to 350": [6.4, 0.223, 4.7, 0.27, 11.8], "350 to 400": [6.5, 0.249, 5.0, 0.26, 14.5], "400 to 450": [6.7, 0.27, 5.2, 0.27, 16.3], "450 to 500": [6.6, 0.264, 4.6, 0.27, 12.3], "500 to 550": [6.7, 0.251, 4.1, 0.27, 7.6], "550 to 600": [6.1, 0.208, 2.8, 0.23, 5.1], "600 to 650": [5.2, 0.161, 1.7, 0.17, 4.1], "650 to 700": [3.9, 0.105, 0.7, 0.11, 3.1], "700 to 750": [1.8, 0.045, 0.1, 0.05, 1.3], "750 to 800": [0.7, 0.021, 0.0, 0.03, 0.8], "800 to 850": [0.1, 0.004, 0.0, 0.02, 0.1]}}, "dielectric_response": {"method": "Perturbation theory in r²SCAN+rVV10 by our DFT code, on a shifted 2×2×2 mesh, with the ions' part from the harmonic modes at Γ. One soft mode can dominate that part in a cell, so these are medians over every cell.", "known_error": "These weren't themselves checked against measurements. In 356 oxide cells both constants were a median 2% above those of a method in VASP, whose static constant erred by about 25% against measured oxides. That one was 1.6 to 1.8 times too high for five of nine films with much La or Zr, and only 0.4 to 0.6 of the four highest measured constants, those of Nb₂O₅, SrTa₂O₆, LaLuO₃ and a bismuth borate.", "electronic_dielectric_constant": 4.47, "static_dielectric_constant": 16.6, "mean_born_charges_e": {"In": 3.27, "O": -2.13, "Sn": 3.97, "Zn": 2.16}}, "notes_on_the_results": {"remarks": ["1 of the 6 melts showed Bragg peaks at first, and ended amorphous only when cooled again, faster."]}, "run_times": ["r²SCAN+rVV10 relaxation, perturbation theory with a field and Allen–Feldman sums in our DFT code, 6 runs (97 to 103 atoms): 529 to 1,374 s each on 16 vCPUs (AMD EPYC, Intel Xeon)."]}